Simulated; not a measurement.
{"formula": "Al4GeS7", "space_group": "Pmn2_1", "property": "lattice thermal conductivity", "of": {"temperature_K": 600}, "method": {"name": "the phonons' Boltzmann equation with three-phonon, four-phonon and isotope scattering, and wave-like tunnelling between branches, on forces from r²SCAN", "program": "The DFT code, phono3py 4.13 and FourPhonon 1.3, with our own scripts for the force constants", "known_error": "In our tests near 300 K, some in PBEsol, crystals that were too anharmonic for this method or had imaginary modes came out at 0.3 to 4 times the measured value."}, "notes": ["The crystal is taken as perfectly ordered, and any mixing of its elements on one kind of site, as in a solid solution, would usually lower the conductivity, and greatly if their masses differ widely.", "An element's sites are numbered in the order in which the structure lists them.", "Wavevectors q are in the reciprocal axes of the conventional cell.", "The remaining notes are on the crystal's structure and ground state.", "The gap in r²SCAN is typically 20 to 30% too narrow, by our tests."], "caution": "Some of these results are doubtful; see the notes after them.", "values": {"conductivity_W_per_m_K": null}, "structure": {"cell": {"a": 15.062, "b": 6.283, "c": 6.061}, "sites": [["Al", "4b", 0.1219, 0.1763, 0], ["Al", "4b", 0.2497, 0.3281, 0.4698], ["Ge", "2a", 0, 0.6766, 0.6667], ["S", "2a", 0, 0.324, 0.8476], ["S", "4b", 0.1165, 0.825, 0.9052], ["S", "4b", 0.1253, 0.1848, 0.3623], ["S", "4b", 0.2456, 0.3288, 0.8528]], "relaxed_in": "r²SCAN", "starting_structure": "a calculated one from the Alexandria database"}, "ground_state": {"method": "r²SCAN", "program": "dft", "energy_above_hull_meV_per_atom": 56, "magnetic_order": "none"}, "notes_on_the_results": {"notes": ["The conductivity isn't settled, since at 600 K the calculated widths of its phonons are on average 15.7% of their frequencies, counting none as over 100%, and we trust this perturbation theory only up to 8%. Without four-phonon scattering, whose calculated rates are unsure once they are so high, the mean width would be 5.8%. The fitted force constants give no imaginary phonon.", "The solution itself came to 0.54 W/(m K), as a mean over directions. That and the figures below may be far off, and count as no values. In our tests, crystals that were too anharmonic mostly came out at 0.4 to 0.9 times their measured conductivities, but CuI at 4 times. The force constants were fitted to the forces in 70 randomly displaced supercells, with Born charges found by perturbation theory with r²SCAN.", "By direction, the solution came to 0.53 W/(m K) along a, 0.52 along b and 0.59 along c.", "The heat capacity is 1.66 MJ/(m³ K). In displacements as large as classical thermal motion's, the cubic forces are 25% of the harmonic ones. The strongest bonds set that figure, which says little of a loosely held atom. Over all the modes, most of which carry little heat, the phonons' widths are on average 15.7% of their frequencies, and would be 5.8% without four-phonon scattering. Four-phonon collisions make 43% of the scattering of those that carry the heat.", "Half of the heat is carried by phonons below 157 cm⁻¹, and nine tenths below 396, in a spectrum that reaches 550. Half is carried by free paths of over 0.55 nm, in modes that hold 7.6% of the heat capacity. Half is carried by phonons that are faster than 1.4 km/s, and half by those that live longer than 0.45 ps. These medians follow whichever modes still carry the heat, so more scattering can raise them.", "By frequency, in steps of 50 cm⁻¹ from zero, the shares of the heat are 23, 13, 12, 23, 6, 2, 7, 3, 3 and 3%, with 4% above 500. By branch, counted from the lowest at each wavevector, the first 6 carry 9, 9, 2, 2, 2 and 1%, and the other 66 together 73%.", "These are the 8 modes with the largest shares of the heat on this mesh of 243 wavevectors, each with its number of equivalent wavevectors, its frequency, speed and lifetime, and their joint share: branch 2 at q = (1/3, 0, 1/9), ×4, 27 cm⁻¹, 3.1 km/s, 2.2 ps, 2.6%; branch 2 at q = (1/3, 1/9, 1/9), ×8, 30 cm⁻¹, 2.9 km/s, 1.0 ps, 2.0%; branch 1 at q = (0, 1/9, 1/9), ×4, 19 cm⁻¹, 2.5 km/s, 2.2 ps, 1.5%; branch 1 at q = (1/3, 1/9, 1/9), ×8, 26 cm⁻¹, 2.0 km/s, 1.5 ps, 1.4%; branch 2 at q = (0, 1/9, 1/9), ×4, 26 cm⁻¹, 3.0 km/s, 1.3 ps, 1.3%; branch 1 at q = (1/3, 0, 1/9), ×4, 22 cm⁻¹, 2.2 km/s, 2.0 ps, 1.3%; branch 2 at q = (0, 0, 1/9), ×2, 11 cm⁻¹, 1.8 km/s, 5.3 ps, 1.1%; branch 1 at q = (0, 1/9, 0), ×2, 13 cm⁻¹, 2.2 km/s, 3.7 ps, 1.1%. The modes nearest Γ also stand for the longer waves that the mesh misses, so their shares, and those of the lowest frequencies, depend on the mesh. The four-phonon rates are sampled at random, so the lifetime and share of a mode that is scattered mostly that way can be far off.", "It would be 49% higher without four-phonon scattering, 1% higher with one isotope of each element, and the same by relaxation times, which treat every collision as resisting the flow. Tunnelling between modes gives 71% of it, or 0.39 W/(m K), which is left out of the shares of the heat above. In grains of 100 nm, whose walls scatter every phonon, it is 0.54 W/(m K), or 100% as much. That includes 0.39 W/(m K) of tunnelling, which was calculated again with the walls' scattering added to the modes' widths. Of the heat in those grains, tunnelling aside, half is carried below 159 cm⁻¹ and nine tenths below 399, and the lowest three branches carry 20%. With tunnelling, the conductivity within such a grain is 0.53 W/(m K) along a, 0.52 along b and 0.59 along c. Tunnelling isn't calculated again for the mean values without four-phonon scattering and with one isotope of each element, but is held at 0.39 W/(m K).", "By the fitted force constants, the lowest optical mode at Γ is 26 cm⁻¹, moving the atoms mostly along c, with 71% of its kinetic energy on S (51% on S2 and 11% on S4), 16% on Al and 13% on Ge; and the lowest mode of the waves that double the cell, at q = (1/2, 0, 0), is 16 cm⁻¹, moving the atoms mostly along c, with 62% of its kinetic energy on S (31% on S2 and 14% on S4), 22% on Al (11% on Al2 and 10% on Al1) and 16% on Ge. Under 40 cm⁻¹ the fit can be off by tens of cm⁻¹, and can hide a weak instability. A mode can be low because its atoms are heavy, so these shares needn't show which atom is held most loosely.", "At 600 K its phonons are strongly damped. Heat then also shifts their frequencies, which is left out, and can change the value by a third or more.", "A separate calculation of its harmonic spectrum, by frozen waves, found no imaginary mode at its own wavevectors."]}, "run_times": {"this_property": ["Drawing of randomly displaced supercells: 2 s on 4 vCPUs (AMD EPYC).", "r²SCAN single point, 74 runs: from 7 s (72 atoms, 3 k-points) to 39 s (120 atoms, 8 k-points) on 16 vCPUs (AMD EPYC), summing to 19 min.", "r²SCAN DFPT permittivity and Born charges with their ground state (24 atoms, 18 k-points, further k-points of its own for the field's response): 17 s on 16 vCPUs (AMD EPYC).", "phono3py and FourPhonon, phonon Boltzmann transport with three-phonon scattering and randomly sampled four-phonon processes, after a fit of force constants to given forces (24 atoms, 243 three-phonon q-points): 7.7 min on 16 vCPUs (AMD EPYC).", "Together these used 7.2 vCPU-hours."]}}